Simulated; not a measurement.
{"formula": "Cs3LaF7", "space_group": "Cm", "property": "band gap", "method": {"name": "HSE06, without phonons or spin–orbit coupling", "program": "dft", "known_error": "We have no test on such magnets, and in our tests on 44 magnetic insulators of 3d metals HSE06 missed the measured gap by 0.7 eV on average."}, "notes": ["HSE06's band edges were sought on its k-mesh, at points where the ground state's bands lie at or near their edges, and where its own levels pointed to a narrower gap. So a place that symmetry doesn't fix is usually taken from those bands, and is only rough.", "Coordinates of k are in the reciprocal axes of the conventional cell.", "The remaining notes are on the crystal's structure and ground state.", "r²SCAN can choose the wrong magnetic order, or give one to a crystal that really has none."], "caution": "The crystal's structure or ground state is in some doubt; see the notes after the results.", "structure": {"cell": {"a": 9.859, "b": 9.025, "c": 7.627, "beta": 125.84}, "sites": [["Cs", "2a", 0, 0, 0], ["Cs", "4b", -0.014, 0.2749, 0.4499], ["La", "2a", 0.4816, 0, 0.9439], ["F", "2a", 0.2421, 0, 0.5582], ["F", "2a", 0.326, 0, 0.084], ["F", "2a", 0.6406, 0, 0.8092], ["F", "4b", 0.1327, 0.313, 0.191], ["F", "4b", 0.3527, 0.2256, 0.7237]], "relaxed_in": "r²SCAN", "starting_structure": "a calculated one from the Alexandria database"}, "values": {"band_gap_eV": 1.76, "gap_type": "direct", "valence_top_at": "near k = (0.99, 0.25, −0.52)", "conduction_bottom_at": "near k = (0.99, 0.25, −0.52)", "least_direct_gap_eV": 1.76, "sizes_of_the_largest_moments_within_atomic_spheres_μB": {"F": 0.55}}, "ground_state": {"method": "r²SCAN", "program": "dft", "energy_above_hull_meV_per_atom": 72, "band_gap_eV": 0.73, "magnetic_order": "ferromagnetic", "kind_of_order_is_decided_in_this_method": false}, "notes_on_the_results": {"notes": ["Both edges belong to the minority spin.", "The conduction bands are as low at the zone-boundary point k = (0.5, 0.5, 0), to within 0.01 eV.", "The remaining notes are on the crystal's structure and ground state.", "The crystal's relaxation moved far from the starting structure.", "The magnetic order is undecided, since the lowest states are too close to rank with confidence."]}, "run_times": {"this_property": ["HSE06 single point with band energies (11 atoms, 3×3×3 k-mesh, bands at 8 k-points, spin-polarised): 61 s on 16 vCPUs (Intel Xeon)."]}}